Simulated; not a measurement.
{"conductor": "Mo (bcc)", "boundary": "Σ3 (110) twist boundary", "disorientation_deg": 60.0, "guest": "B", "series": ["The resistance that guests add to the Σ3 (110) twist boundary of Mo (bcc)", "The resistance that B adds to conductors' grain boundaries"], "method": "Landauer transmission at zero bias between two semi-infinite perfect crystals, from plane-wave PAW DFT in our DFT code, in r²SCAN, PBEsol and LAK (the meta-GGA of Lebeda, Aschebrock and Kümmel), all on one structure. The junction's potential comes from a slab of 70 atoms, with about 15 Å or more of each crystal, k-points that span 38 Å or more, a Gaussian smearing of 0.1 eV and no search for lower electronic states. Each crystal's potential comes from a bulk run of its own. The plane waves fade out smoothly around 450 eV in r²SCAN, 300 eV in PBEsol and 570 eV in LAK. The conductance per area, G, is averaged over the electrons' energies at 300 K, with the atoms at rest, and is summed over 1,557 inequivalent k-points in r²SCAN, which the program refined. With G₁ and G₂ the perfect crystals' ballistic conductances, the specific resistance is 1/G − (1/G₁ + 1/G₂)/2, a formula that takes the arriving electrons' directions to be randomised. 1 fΩ m² is 10⁻¹⁵ Ω m². Those sizes and methods are of the cell with 4.75 guests per nm². The clean boundary has the same cutoffs, in its own repeat.", "structure_found_by": "The clean boundary is flat, ordered and at 0 K. 2,604 trials on interatomic potentials, ranked by the learned potential PET-MAD, proposed its forms. r²SCAN relaxed the best in a periodic bicrystal, whose boundaries are about 15 Å apart, and this is the lowest that ended soundly, or the simplest that ties with it. It was then set between two perfect crystals at r²SCAN's lattice, which were held at the offset of that bicrystal's grains, and r²SCAN relaxed the 20 Å between them again, in a slab with about 7 Å or more of each. At 1.19 guests per nm², a learned potential proposed the guest's sites, r²SCAN relaxed 7 of them, and the lowest sound one was taken. Each denser cell starts from that site in a smaller repeat, with no new search, so it needn't be the lowest form at its coverage, and whether it would form wasn't calculated. Every cell was relaxed as a bicrystal with guests at one of its two boundaries, whose grains could part and slide, and then between perfect crystals as the clean one was. The guests are an ordered array, and not a random one. The dilute guest had no moment over 0.1 μB, so no cell has spin.", "tests": "On 15 ordered grain boundaries in 11 conductors, 25 Å of each crystal in the slab changed the resistance by at most 0.5%. Relaxing a region about 10 Å thicker around each of those boundaries changed its resistance by at most 2%. As a second code, SIESTA with TBtrans repeated 200 of our smaller ordered boundaries in PBEsol, on the same structures and by the same formula. Of those, 95 had a guest, and 183 were drawn at random. It gave no result on 2 more. Our DFT code's whole resistance differed from SIESTA's by a median 1.3%, and by at most 20%. In seven null tests, in which the guest was the host's own atom in a shaken supercell, the resistance came within 1.5% of the clean boundary's, and our margin for a real change is twice that. Without the refined run, what the guests add in the main method moved by a median 0.2% of the clean boundary's resistance, and by at most 3%, in 51 cells of 19 cases. A null test at copper's coherent twin was then 3.6% off, so without that run the margin is 7% at a boundary that reflects under a tenth.", "lab_check": "We found no usable measurement of what a known amount of an impurity adds to a boundary's resistance. On elemental metals' clean boundaries this method missed its lab check, as in earlier studies, since real polycrystals resisted up to several times as much.", "the_dilute_site": {"about": "In r²SCAN, PBEsol and RPBE, on r²SCAN's structures, scaled to each method's lattice, at a fixed length and at 0 K. A negative energy favours the boundary over the guest's lowest site in the bulk. In 20 tests, twice the area moved such an energy by about 0.04 eV on average (3 to 6% of the mean size), and by 0.2 eV at most. The lab check above isn't of these energies.", "sort": "an added atom", "distance_from_the_boundary's_plane_A": 0.01, "segregation_energy_eV": {"r²SCAN": -1.27, "PBEsol": -1.24, "RPBE": -1.17}}, "by_coverage": [{"guests_per_nm2": 1.19, "guests'_spacing_along_their_rows_and_between_those_A": [9.5, 8.9], "doubts": ["Some of these results are doubtful; see the notes after them."], "results": {"r²SCAN": {"specific_resistance_fOhm_m2": 0.783, "conductance_per_fOhm_m2": 0.6069, "perfect_crystal's_ballistic_conductance_per_fOhm_m2": 1.16, "percent_of_channels_reflected": 47.5, "percent_that_must_reflect_for_want_of_a_channel_at_the_same_wavevector_of_this_cell": 7.0, "program's_estimate_of_the_k_sum's_error_in_the_conductance_percent": 0.7}, "PBEsol": {"specific_resistance_fOhm_m2": 0.757, "conductance_per_fOhm_m2": 0.6279, "perfect_crystal's_ballistic_conductance_per_fOhm_m2": 1.2, "percent_of_channels_reflected": 47.5, "percent_that_must_reflect_for_want_of_a_channel_at_the_same_wavevector_of_this_cell": 6.0, "program's_estimate_of_the_k_sum's_error_in_the_conductance_percent": 0.7}, "LAK": {"specific_resistance_fOhm_m2": 0.82, "conductance_per_fOhm_m2": 0.5815, "perfect_crystal's_ballistic_conductance_per_fOhm_m2": 1.11, "percent_of_channels_reflected": 47.7, "percent_that_must_reflect_for_want_of_a_channel_at_the_same_wavevector_of_this_cell": 7.0, "program's_estimate_of_the_k_sum's_error_in_the_conductance_percent": 0.7}}, "clean_boundary's_specific_resistance_fOhm_m2": {"r²SCAN": 0.76, "PBEsol": 0.741, "LAK": 0.792}, "added_resistance_fOhm_m2": {"r²SCAN": 0.023, "PBEsol": 0.016, "LAK": 0.028}, "added_as_percent_of_the_clean": {"r²SCAN": 3, "PBEsol": 2, "LAK": 4}, "agreement": "The change is within our margin of 3% in some of the methods.", "in_r²SCAN": {"guest's_neighbours_within_1.25_times_its_shortest_bonds_A": {"Mo": [2.08, 2.08, 2.09, 2.1, 2.23, 2.23]}, "widening_over_the_clean_boundary_A": 0.07, "grains'_slide_from_the_start_A": 0.04, "largest_change_in_a_distance_under_3.5_A_from_the_start_A": 0.03, "guest's_Bader_charge_e": -1.12}, "notes_on_the_results": {"doubts": ["In r²SCAN and PBEsol and LAK this cell or the clean one lacks the second, refined self-consistent run, so their difference is less sure."]}}, {"guests_per_nm2": 2.37, "guests'_spacing_along_their_rows_and_between_those_A": [5.5, 7.7], "doubts": ["Some of these results are doubtful; see the notes after them."], "results": {"r²SCAN": {"specific_resistance_fOhm_m2": 0.825, "conductance_per_fOhm_m2": 0.5919, "perfect_crystal's_ballistic_conductance_per_fOhm_m2": 1.16, "percent_of_channels_reflected": 48.8, "percent_that_must_reflect_for_want_of_a_channel_at_the_same_wavevector_of_this_cell": 8.0, "program's_estimate_of_the_k_sum's_error_in_the_conductance_percent": 0.7}, "PBEsol": {"specific_resistance_fOhm_m2": 0.79, "conductance_per_fOhm_m2": 0.6154, "perfect_crystal's_ballistic_conductance_per_fOhm_m2": 1.2, "percent_of_channels_reflected": 48.6, "percent_that_must_reflect_for_want_of_a_channel_at_the_same_wavevector_of_this_cell": 8.0, "program's_estimate_of_the_k_sum's_error_in_the_conductance_percent": 0.7}, "LAK": {"specific_resistance_fOhm_m2": 0.877, "conductance_per_fOhm_m2": 0.563, "perfect_crystal's_ballistic_conductance_per_fOhm_m2": 1.11, "percent_of_channels_reflected": 49.4, "percent_that_must_reflect_for_want_of_a_channel_at_the_same_wavevector_of_this_cell": 9.0, "program's_estimate_of_the_k_sum's_error_in_the_conductance_percent": 0.7}}, "clean_boundary's_specific_resistance_fOhm_m2": {"r²SCAN": 0.76, "PBEsol": 0.741, "LAK": 0.792}, "added_resistance_fOhm_m2": {"r²SCAN": 0.065, "PBEsol": 0.049, "LAK": 0.086}, "added_as_percent_of_the_clean": {"r²SCAN": 9, "PBEsol": 7, "LAK": 11}, "agreement": "All 3 methods with a value have it raise the resistance, by 7% to 11%.", "in_r²SCAN": {"guest's_neighbours_within_1.25_times_its_shortest_bonds_A": {"Mo": [2.07, 2.07, 2.1, 2.1, 2.22, 2.22]}, "widening_over_the_clean_boundary_A": 0.15, "grains'_slide_from_the_start_A": 0.15, "largest_change_in_a_distance_under_3.5_A_from_the_start_A": 0.13, "guest's_Bader_charge_e": -1.12}, "notes_on_the_results": {"doubts": ["In r²SCAN and PBEsol and LAK this cell or the clean one lacks the second, refined self-consistent run, so their difference is less sure."]}}, {"guests_per_nm2": 4.75, "guests'_spacing_along_their_rows_and_between_those_A": [2.7, 7.7], "doubts": ["Some of these results are doubtful; see the notes after them."], "results": {"r²SCAN": {"specific_resistance_fOhm_m2": 0.959, "conductance_per_fOhm_m2": 0.5485, "perfect_crystal's_ballistic_conductance_per_fOhm_m2": 1.16, "percent_of_channels_reflected": 52.6, "percent_that_must_reflect_for_want_of_a_channel_at_the_same_wavevector_of_this_cell": 11.0, "program's_estimate_of_the_k_sum's_error_in_the_conductance_percent": 0.6}, "PBEsol": {"specific_resistance_fOhm_m2": 0.911, "conductance_per_fOhm_m2": 0.5726, "perfect_crystal's_ballistic_conductance_per_fOhm_m2": 1.2, "percent_of_channels_reflected": 52.2, "percent_that_must_reflect_for_want_of_a_channel_at_the_same_wavevector_of_this_cell": 11.0, "program's_estimate_of_the_k_sum's_error_in_the_conductance_percent": 0.7}, "LAK": {"specific_resistance_fOhm_m2": 1.02, "conductance_per_fOhm_m2": 0.5208, "perfect_crystal's_ballistic_conductance_per_fOhm_m2": 1.11, "percent_of_channels_reflected": 53.2, "percent_that_must_reflect_for_want_of_a_channel_at_the_same_wavevector_of_this_cell": 11.0, "program's_estimate_of_the_k_sum's_error_in_the_conductance_percent": 0.7}}, "clean_boundary's_specific_resistance_fOhm_m2": {"r²SCAN": 0.76, "PBEsol": 0.741, "LAK": 0.792}, "added_resistance_fOhm_m2": {"r²SCAN": 0.199, "PBEsol": 0.171, "LAK": 0.229}, "added_as_percent_of_the_clean": {"r²SCAN": 26, "PBEsol": 23, "LAK": 29}, "agreement": "All 3 methods with a value have it raise the resistance, by 23% to 29%.", "in_r²SCAN": {"guest's_neighbours_within_1.25_times_its_shortest_bonds_A": {"Mo": [2.09, 2.09, 2.11, 2.12, 2.23, 2.23]}, "widening_over_the_clean_boundary_A": 0.25, "grains'_slide_from_the_start_A": 0.21, "largest_change_in_a_distance_under_3.5_A_from_the_start_A": 0.18, "guest's_Bader_charge_e": -0.99}, "notes_on_the_results": {"doubts": ["In r²SCAN and PBEsol and LAK this cell or the clean one lacks the second, refined self-consistent run, so their difference is less sure."]}}], "the_boundary": {"about": "In r²SCAN, for the clean boundary in the periodic bicrystal. A bond joins atoms within 3.8 Å. An atom is disturbed if its neighbours lie, as a root mean square, over a tenth of the shortest bond from their places in either grain.", "lattice_constants_A": [3.151, 3.151, 3.151], "energy_J_m2": 0.673, "excess_volume_A3_per_A2": 0.07, "repeat's_area_A2": 21.1, "the_boundary's_plane_is": "no mirror or glide plane", "disturbed_atoms_per_nm2": 28.5, "net_bonds_missing_per_nm2": 0.0, "shortest_distances_A": {"bicrystal": {"Mo–Mo": 2.7}, "bulk": {"Mo–Mo": 2.73}}}, "structure_at_4.75_guests_per_nm2": {"guest's_place_among_the_atoms_between_counted_from_0": 15, "repeat_in_the_plane_A": [[7.7178, 0.0, 0.0], [0.0, 2.7287, 0.0]], "lower_crystal": {"fills_the_heights_below_A": 3.389, "vectors_A": [[0.0, -2.7287, 0.0], [2.5726, 0.9096, 0.0], [-1.2863, 0.9096, 2.2279]], "atoms_A": [["Mo", 5.14, 0.47, 6.731]]}, "atoms_between_A": [["Mo", 6.428, 2.288, 4.503], ["Mo", 1.282, 0.468, 4.505], ["Mo", 3.854, 1.378, 4.504], ["Mo", 2.57, 2.288, 6.729], ["Mo", 5.139, 0.468, 6.731], ["Mo", -0.006, 1.376, 6.734], ["Mo", 1.284, 0.468, 8.951], ["Mo", 6.419, 2.281, 8.958], ["Mo", 3.862, 1.379, 8.966], ["Mo", 7.694, 1.385, 11.145], ["Mo", 2.589, 2.279, 11.176], ["Mo", 5.139, 0.471, 11.21], ["Mo", 1.221, 0.36, 13.304], ["Mo", 6.442, 2.298, 13.45], ["Mo", 3.908, 1.446, 13.521], ["B", 2.029, 1.74, 14.683], ["Mo", 0.148, 1.438, 15.847], ["Mo", 5.331, 2.283, 15.919], ["Mo", 2.834, 0.355, 16.063], ["Mo", 6.636, 0.46, 18.159], ["Mo", 1.47, 2.269, 18.192], ["Mo", 4.081, 1.376, 18.223], ["Mo", 0.196, 1.366, 20.402], ["Mo", 5.355, 2.269, 20.41], ["Mo", 2.772, 0.457, 20.417], ["Mo", 4.062, 1.363, 22.637], ["Mo", 6.635, 0.453, 22.639], ["Mo", 1.486, 2.273, 22.642]], "upper_crystal": {"fills_the_heights_above_A": 23.755, "vectors_A": [[2.5726, -0.9096, 0.0], [0.0, 2.7287, 0.0], [-1.2863, -0.9096, 2.2279]], "atoms_A": [["Mo", 4.059, 1.362, 22.641]]}}, "run_times": ["r²SCAN relaxation between two leads, in our DFT code, 2 runs (45 to 46 atoms): 91 to 249 s each on 16 vCPUs (AMD EPYC, Intel Xeon).", "r²SCAN relaxation of a bicrystal and its third vector, in our DFT code, 4 runs (78 to 157 atoms): 87 to 581 s each on 32 vCPUs (AMD EPYC 9755, Intel Xeon).", "r²SCAN relaxation between two leads, in our DFT code, 2 runs (91 to 181 atoms): 264 to 1,156 s each on 32 vCPUs (Intel Xeon).", "r²SCAN transmission in our DFT code (277 atoms): 610 s on one H100.", "PBEsol transmission in our DFT code, 2 runs (139 to 277 atoms): 1,885 to 7,262 s each on 32 vCPUs (AMD EPYC).", "LAK transmission in our DFT code, in which at least one calculation stopped for want of memory: 202 s on 32 vCPUs (AMD EPYC).", "LAK transmission in our DFT code (277 atoms): 798 s on one H100.", "r²SCAN transmission in our DFT code, 2 runs (69 to 70 atoms): 1,848 to 2,559 s each on 16 vCPUs (Intel Xeon 6975P-C).", "PBEsol transmission in our DFT code, 2 runs (69 to 70 atoms): 2,282 to 2,488 s each on 16 vCPUs (AMD EPYC 9755, Intel Xeon).", "LAK transmission in our DFT code, 2 runs (69 to 70 atoms): 3,726 to 3,972 s each on 16 vCPUs (AMD EPYC 9755, Intel Xeon Platinum 8488C).", "r²SCAN transmission in our DFT code (139 atoms): 2,044 s on 32 vCPUs (AMD EPYC).", "LAK transmission in our DFT code (139 atoms): 3,863 s on 32 vCPUs (AMD EPYC).", "r²SCAN relaxation of a bicrystal and its third vector, in our DFT code, 2 runs (39 to 40 atoms): 41 to 152 s each on 16 vCPUs (Intel Xeon)."]}